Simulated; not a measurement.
{"formula": "SiSe", "space_group": "Cmc2_1", "property": "infrared spectrum", "method": {"name": "r²SCAN+rVV10, from the harmonic vibrations at Γ and the Born charges, with the response to a field in r²SCAN", "program": "dft", "known_error": "In our tests of r²SCAN on 200 measured infrared and Raman lines of 41 crystals, half of the frequencies were within 1.6% and nine in ten within 7%, soft ones worst, but no intensity was compared with a measurement."}, "notes": ["Only a few kinds of bond are examined in naming a mode's motion, so it may also stretch others.", "The lines are at their harmonic, transverse frequencies. Stability away from Γ wasn't calculated. Intensities are areas, averaged over directions and for a mole of the formula as it's written. A relative one has the largest as 100, and is null where symmetry forbids the line. Brackets give the direction of the field that is absorbed. Only the main shares of the kinetic energy are given."], "caution": "The crystal's structure or ground state is in some doubt; see the notes after the results.", "structure": {"cell": {"a": 3.506, "b": 14.032, "c": 3.967}, "sites": [["Si", "4a", 0, 0.0457, 0], ["Se", "4a", 0, 0.3493, 0.4433]], "relaxed_in": "r²SCAN+rVV10", "starting_structure": "a calculated one from the Alexandria database"}, "values": {"infrared_active_lines": 7, "strongest_line_cm-1": 363, "its_intensity_km_per_mol": 252, "total_intensity_km_per_mol": 303, "highest_polar_longitudinal_frequency_cm-1": 528, "lines": [{"frequency_cm-1": 63, "symmetry": "A1 (∥ c)", "relative_intensity": 9, "raman_active": true, "kinetic_energy": "Si 67%, Se 33%"}, {"frequency_cm-1": 72, "symmetry": "B2 (∥ b)", "relative_intensity": 0, "raman_active": true, "kinetic_energy": "Se 99%"}, {"frequency_cm-1": 124, "symmetry": "A2", "relative_intensity": null, "raman_active": true, "kinetic_energy": "Se 80%, Si 20%"}, {"frequency_cm-1": 168, "symmetry": "A1 (∥ c)", "relative_intensity": 1, "raman_active": true, "kinetic_energy": "Se 85%"}, {"frequency_cm-1": 363, "symmetry": "B1 (∥ a)", "relative_intensity": 100, "raman_active": true, "kinetic_energy": "Si 74%, Se 26%", "motion": "stretches Si–Se"}, {"frequency_cm-1": 365, "symmetry": "A2", "relative_intensity": null, "raman_active": true, "kinetic_energy": "Si 80%, Se 20%", "motion": "stretches Si–Se"}, {"frequency_cm-1": 414, "symmetry": "B2 (∥ b)", "relative_intensity": 8, "raman_active": true, "kinetic_energy": "Si 74%, Se 26%", "motion": "stretches Si–Se"}, {"frequency_cm-1": 515, "symmetry": "A1 (∥ c)", "relative_intensity": 0, "raman_active": true, "kinetic_energy": "Si 92%", "motion": "stretches Si–Se and Si–Si"}, {"frequency_cm-1": 528, "symmetry": "B2 (∥ b)", "relative_intensity": 1, "raman_active": true, "kinetic_energy": "Si 99%", "motion": "stretches Si–Si"}]}, "ground_state": {"method": "r²SCAN+rVV10", "program": "dft", "energy_above_hull_meV_per_atom": 47, "magnetic_order": "none"}, "notes_on_the_results": {"notes": ["By symmetry, the optical modes are 2A2, seen in Raman spectra alone; and 3A1 + B1 + 3B2, seen in both Raman and infrared spectra.", "The Born charges, as means over directions and each element's atoms, are 1.25 for Si and −1.25 for Se. A line's dipole needn't follow from the mean Born charges, since their principal values run from 0.58 to 2.31 for Si and from −2.31 to −0.65 for Se.", "The remaining notes are on the crystal's structure and ground state.", "At its size, the gap in r²SCAN+rVV10 is typically 20 to 40% too narrow, by our tests, and can be under half the real one."]}, "run_times": {"this_property": ["r²SCAN+rVV10 finite-difference Γ-point phonons with their ground state (4 atoms, 450 k-points): 99 s on 16 vCPUs (Intel Xeon).", "r²SCAN DFPT permittivity and Born charges with their ground state (4 atoms, 450 k-points, 1,440-point k-mesh for the density and further k-points of its own for the field's response): 44 s on 4 vCPUs (AMD EPYC).", "Together these used 29 vCPU-minutes."]}}